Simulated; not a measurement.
{"material": "amorphous Si₈₄P₁₁B₅ oxide", "family": "silicate glasses and oxynitrides", "design": {"base": "Si", "second": "B", "second_percent": 5, "third": "P", "third_percent": 11, "fourth": null, "fourth_percent": 0, "nitrogen": 0}, "nominal_atomic_percent": {"B": 1.65, "O": 67.0, "P": 3.63, "Si": 27.72}, "method": "The learned potential PET-MAD-S 1.6 cooled 6 melts of about 100 atoms (starting temperature 4100 to 4500 K) at 110 to 120 K/ps, with its pressure corrected to DFT's, to 45% of their starting temperature, and then to 300 K in a few ps. r²SCAN+rVV10 then relaxed each glass's atoms and volume at 0 K. Springs kept the hot anions from pairing. So fast a quench leaves more disorder than a real glass has, and the composition may really crystallise or unmix. VASP then calculated the cells in r²SCAN+rVV10 at one k-point, without spin. A cell counts as relaxed if no force is over 0.15 eV/Å. A learned potential proposes how the ions follow a strain or a field, and directions in which it slides are pinned. That can leave one cell's modulus a fifth too high. The moduli are Voigt's averages, an upper bound. Neighbours are counted within 1.32 times the cation's usual distance to its three nearest anions, and their means are over the cations. The mean bond length averages each kind of bond's median. The formation energy is from the elements' crystals and molecules, whose runs had their own cutoff and k-meshes, with no correction. The electrons' responses are plain r²SCAN's. The spectrum is of independent electrons on a finer mesh, with the empty bands raised by HSE06's shift. Tauc's line is fitted where α is 30,000 to 200,000 per cm, and no gap is given where it ends well below the cells' lowest transitions. The index is at 633 nm, from ε∞ in a finite field, with that spectrum's dispersion.", "check_against_measurements": {"summary": "Against measurements on dense films and bulk glasses of oxides and oxynitrides, this method's mean error, and its root-mean-square error in a change, were: density 1% low and 5% (45 cases); Young's modulus 18% low and 21% (29 cases); index 1% high and 3% (34 cases); dielectric constant κ 3% low and 37% (76 cases); Tauc gap 13% low and 23% (31 cases, and 1 with no value). Over amorphous materials of all sorts, they were 1% high and 2% for 50 bond lengths, and 1% high and 13% for 53 coordination numbers. No formation energy or thermal conductivity was compared.", "properties": {"density": {"bar": "met", "least_change_taken_as_resolved": "12%"}, "Young's modulus": {"bar": "missed, with an error in a change of 21% (23% among films), against a bar of 11% and 64% for predicting no change", "least_change_taken_as_resolved": "26%"}, "refractive index": {"bar": "missed, with an error in a change of 4.1% among films, against a bar of 3.5% and 19% for predicting no change", "least_change_taken_as_resolved": "7%"}, "dielectric constant κ": {"bar": "missed, with an error in a change of 37% (45% among films), against a bar of 15% and 90% for predicting no change", "least_change_taken_as_resolved": "57%"}, "Tauc gap": {"bar": "missed, with an error in a change of 23%, against a bar of 9% and 39% for predicting no change", "least_change_taken_as_resolved": "26%"}, "mean bond length": {"bar": "missed, with an error in a change of 2.7% among films, against a bar of 2% and 22% for predicting no change", "least_change_taken_as_resolved": "4%"}, "mean coordination number": {"bar": "missed, with an error in a change of 13% (15% among films), against a bar of 10% and 69% for predicting no change", "least_change_taken_as_resolved": "17%"}}}, "density_g_per_cm3": {"mean": 2.205, "standard_error": 0.037, "cells": 6}, "youngs_modulus_gpa": {"mean": 57.755, "standard_error": 4.388, "cells": 6}, "refractive_index": {"mean": 1.457, "standard_error": 0.01, "cells": 4}, "static_dielectric_constant": {"mean": 3.737, "standard_error": 0.073, "cells": 4}, "tauc_gap_ev": {"mean": 7.966, "standard_error": 0.096, "cells": 4}, "mean_coordination": {"mean": 3.96, "standard_error": 0.013, "cells": 6}, "mean_bond_length_angstrom": {"mean": 1.603, "standard_error": 0.001, "cells": 6}, "formation_energy_ev_per_atom": {"mean": -2.849, "standard_error": 0.018, "cells": 6}, "reuss_lower_bound_on_youngs_modulus_gpa": 50.207, "neighbours": {"B": {"O": {"number": 3.0, "median_distance_angstrom": 1.369}}, "O": {"B": {"number": 0.075, "median_distance_angstrom": 1.369}, "P": {"number": 0.219, "median_distance_angstrom": 1.565}, "Si": {"number": 1.657, "median_distance_angstrom": 1.619}}, "P": {"O": {"number": 4.0, "median_distance_angstrom": 1.565}}, "Si": {"O": {"number": 4.012, "median_distance_angstrom": 1.619}}}, "spectrum": {"note": "Near and below the gap it includes the defect states that so fast a quench leaves.", "photon_energy_ev": [7.0, 7.5, 8.0, 8.5, 9.0, 9.5, 10.0, 10.5, 11.0], "epsilon_2": [0.005, 0.022, 0.047, 0.096, 0.2, 0.426, 0.848, 1.144, 1.462]}, "notes_on_the_results": {"remarks": ["HSE06's highest filled and lowest empty levels at Γ, which may be a defect's, lie 6.82, 6.10, 6.27, 6.61 eV apart in the cells. It puts the six levels on each side of the gap 1.14 eV further apart, on average, than r²SCAN does.", "Tauc's line is fitted to the cells' mean r²SCAN spectrum of independent electrons, raised by that much, where α is 30,000 to 200,000 cm⁻¹. α first reaches 10,000 cm⁻¹ at 7.95 eV and 100,000 cm⁻¹ at 9.40 eV.", "The cells' own indices are 1.464, 1.470, 1.427, 1.466, and those cells' mean density is 2.181 g/cm³."]}, "run_times": ["melt and quench on the learned potential PET-MAD-S 1.6 (with VASP's single points, to correct its pressure), 6 runs (97 to 103 atoms): 5,389 to 8,066 s each on 4 vCPUs (AMD EPYC).", "r²SCAN+rVV10 relaxation in VASP, 6 runs (97 to 103 atoms): 253 to 998 s each on 16 vCPUs (AMD EPYC, Intel Xeon).", "r²SCAN response to a field in VASP, 4 runs (97 to 103 atoms): 1,377 to 2,858 s each on 16 vCPUs (AMD EPYC).", "r²SCAN response to a field in VASP (again, by damped steps, as the Born charges had missed their sum rule), 3 runs (100 to 103 atoms): 1,896 to 2,550 s each on 16 vCPUs (AMD EPYC).", "r²SCAN+rVV10 force constants in VASP, 4 runs (97 to 103 atoms): 467 to 669 s each on 16 vCPUs (AMD EPYC).", "r²SCAN+rVV10 elastic constants in VASP, 6 runs (97 to 103 atoms): 688 to 1,251 s each on 16 vCPUs (AMD EPYC, Intel Xeon).", "HSE06 levels in VASP, 4 runs (97 to 103 atoms): 134 to 189 s each on 16 vCPUs (AMD EPYC).", "r²SCAN optical spectrum in VASP, 4 runs (97 to 103 atoms): 515 to 1,171 s each on 16 vCPUs (AMD EPYC)."]}